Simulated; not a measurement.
{"formula": "K2CrSnF6", "space_group": "C2/m", "property": "magnetocrystalline anisotropy and orbital moments", "method": {"name": "r²SCAN with spin–orbit coupling, in the projected form, by second variation", "program": "dft", "known_error": "Our tests hardly cover such a crystal, and so don't give its error. r²SCAN has no unique form for spins that can tilt. On 60 random magnets with small cells, in the DFT code but with older PAW data and coarser k-meshes, the spin–orbit part in its multicollinear form, which we trust less, differed from the projected form's by a median of 21%, and had the other sign for 6. In the projected form, second variation came within 10% of self-consistent runs for 56 of the 58 of those that had both."}, "notes": ["These values belong to the calculated collinear order, which may well not be the real one, and another order would have others.", "Spin–orbit coupling is added to the collinear state by second variation. In r²SCAN the spin moments within atomic spheres are Cr ±3.11 μB. This calculation leaves out the U, so its moments and gap differ from the ground state's. Without spin–orbit coupling, and on a rough k-mesh, the gap is about 1.5 eV.", "None of the insulators with first-row d³ or high-spin d⁵ ions that we set against measurement had a measured anisotropy over 0.3 meV per magnetic atom. Where the calculated one was larger, PBE and r²SCAN have differed by as much as a factor of two or three.", "The anisotropy is for 0 K, and includes the dipolar energy. We haven't tested the orbital moments against measurements.", "The remaining notes are on the crystal's structure and ground state.", "In our tests on five chlorides and bromides, the gap in r²SCAN with a U was up to 1.5 eV too narrow. We have tested no fluoride, whose gap may be several eV too narrow.", "r²SCAN+U can choose the wrong magnetic order, or give one to a crystal that really has none."], "caution": "Some of these results are doubtful; see the notes after them.", "structure": {"cell": {"a": 10.691, "b": 5.909, "c": 6.177, "beta": 121.12}, "sites": [["K", "4i", 0.2592, 0, 0.7741], ["Cr", "2a", 0, 0, 0], ["Sn", "2d", 0, 0.5, 0.5], ["F", "4i", 0.2503, 0, 0.3387], ["F", "8j", 0.0533, 0.2364, 0.8309]], "relaxed_in": "r²SCAN+U (U = 1 eV on Cr)", "starting_structure": "a calculated one from the Alexandria database"}, "values": {"anisotropy_constant_MJ_per_m3": 0.45, "anisotropy_energy_meV_per_magnetic_atom": 0.47, "easy_axis": "[0.78 0 1]", "hard_axis": "[−0.21 0 1]", "direction_is_clear_of_the_known_error": null, "orbital_moments_μB": {"spins along [0.78 0 1]": {"Cr": -0.035}, "spins along b": {"Cr": -0.01}}}, "ground_state": {"method": "r²SCAN+U", "program": "dft", "energy_above_hull_meV_per_atom": 173, "magnetic_order": "antiferromagnetic"}, "notes_on_the_results": {"notes": ["In the calculated order, spins are parallel out to 6.11 Å, and opposed in all of the Cr–Cr pairs at 6.18 Å and in all at 6.43 Å. The real crystal's pattern can be another.", "These values may be far off, even in sign, since it is an insulator whose Cr has 4 of one spin's d orbitals, and none of the other's, over 80% full.", "The easiest direction comes out as [0.78 0 1]. Spins along b cost 0.47 meV per magnetic atom more, and along [−0.21 0 1], the hardest, 0.49. The barrier between the first two is K = 0.45 MJ/m³.", "In meV per magnetic atom, the energy along b less that along [0.78 0 1] is made of +0.49 from spin–orbit coupling in second variation and −0.02 from the dipolar fields between the atoms (without a sample's shape). Half the change in each element's spin–orbit energy is K +0.00, Cr +0.47, Sn +0.03, F −0.01. That splits what two elements cause together equally between them, and would add up to the first part if second order were exact.", "Orbital moments are means over a site's atoms, projected on orthogonalised (Löwdin) atomic orbitals, in second variation, and positive where parallel to the atom's spin.", "The dipolar part is summed over the spin density of the run without spin–orbit coupling. It leaves out each atom's field on itself, taking an atom to be all the points that lie nearest to it. With touching spheres as the atoms, it would be +0.01 meV per magnetic atom, in place of −0.02.", "In its projected form, r²SCAN sees the spin density only along the direction that is being tested, so a tilt of the spins away from that direction has no exchange field.", "The finest k-mesh has 256 points, with a smearing of 0.05 eV. The directions are compared by their free energies at that smearing. The PAW data and the cutoff, of 627 eV, are the defaults of the DFT code."]}, "run_times": {"this_property": ["r²SCAN single point (20 atoms, 32 k-points, spin-polarised): 19 s on 4 vCPUs (Intel Xeon).", "NumPy and SciPy, dipolar sum over the spin density: 14 s on 4 vCPUs (Intel Xeon).", "r²SCAN single point with force-theorem magnetic anisotropy, continued from the converged state, 2 runs (20 atoms, 32 k-points, spin-polarised): 89 s and 3.4 min (256-point k-mesh for the non-self-consistent bands) on 4 vCPUs (Intel Xeon).", "Together these used 22 vCPU-minutes."]}}